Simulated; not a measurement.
{"formula": "Ho4RhCd", "space_group": "F-43m", "property": "relaxed structure and formation energy", "method": {"name": "r²SCAN", "program": "our DFT code", "known_error": "On compounds of trivalent lanthanides with 4f in the core in our tests, it missed measured volumes by 1.5% and five formation enthalpies by 0.1 eV per atom on average. Its competing phases and elements may have used any of our builds. Put on one zero, their energies agreed within 0.13 meV per atom in nine of ten, but about one magnetic run in fifty ended in another state."}, "notes": ["A learned potential took the relaxation's first steps, and DFT finished it. No distortion of lower symmetry was looked for, except any that an order of spins or orbitals brings, so the crystal may be unstable against one.", "The hull is built from a list of measured and predicted phases of these elements, in the same method. Most of those were relaxed by a learned potential and then loosely by DFT, which in a few left the potential's cell as it was.", "The states at the Fermi level are averaged over about 0.1 eV.", "A label such as Ho1 counts that element's sites, in the structure's order.", "Our list of phases has no other structure of this formula, so none was compared.", "Ho is calculated as trivalent, with its 4f electrons held in the core, so their moment and levels are left out. Its PAW file is pslibrary's, regenerated with an added f projector that was set by agreement with VASP."], "structure": {"cell": {"a": 13.452}, "sites": [["Ho", "16e", 0.0992, 0.0992, 0.0992], ["Ho", "24f", 0.3134, 0, 0], ["Ho", "24g", 0.5605, 0.25, 0.25], ["Rh", "16e", 0.8923, 0.8923, 0.8923], ["Cd", "16e", 0.3306, 0.3306, 0.3306]], "relaxed_in": "r²SCAN", "before_relaxation": {"source": "a calculated one from the Materials Project", "space_group": "F-43m", "cell": {"a": 13.47}, "sites": [["Ho", "16e", 0.0992, 0.0992, 0.0992], ["Ho", "24f", 0.3134, 0, 0], ["Ho", "24g", 0.5605, 0.25, 0.25], ["Rh", "16e", 0.8923, 0.8923, 0.8923], ["Cd", "16e", 0.3306, 0.3306, 0.3306]]}}, "values": {"formation_energy_eV_per_atom": -0.54, "energy_above_hull_meV_per_atom": 0, "band_gap_eV": 0.0, "states_at_fermi_level_per_eV_per_atom": 0.8, "unenhanced_sommerfeld_coefficient_mJ_per_K2_per_mol_of_atoms": 1.89, "density_g_per_cm3": 9.55, "volume_Å3_per_atom": 25.35, "magnetic_order_without_4f_moments": "none", "dimensions_of_bonding": 3, "is_polar": false, "nearest_neighbours_Å": {"Ho–Rh": 2.78, "Cd–Cd": 3.07, "Ho–Cd": 3.23}, "neighbours": {"Ho1": "3 Rh at 2.79 Å, 3 Cd at 3.39 Å and 6 Ho (3 at 3.44 and 3 at 3.58 Å)", "Ho2": "2 Cd at 3.23 Å, 2 Rh at 3.44 Å and 10 Ho (2 at 3.44, 4 at 3.55 and 4 at 3.56 Å)", "Ho3": "2 Rh at 2.78 Å (154° apart), 2 Cd at 3.45 Å and 10 Ho (4 at 3.56, 2 at 3.58 and 4 at 3.61 Å)", "Rh": "9 Ho (3 at 2.78, 3 at 2.79 and 3 at 3.44 Å)", "Cd": "3 Cd at 3.07 Å and 9 Ho (3 at 3.23, 3 at 3.39 and 3 at 3.45 Å) [icosahedron]"}, "lowest_mixture_of_other_formulas": [{"formula": "Ho3Rh", "space_group": "Pnma", "share_of_atoms": 0.667, "formation_energy_eV_per_atom": -0.569, "structure_is_by_analogy": true}, {"formula": "HoCd", "space_group": "Pm-3m", "share_of_atoms": 0.333, "formation_energy_eV_per_atom": -0.374, "structure_is_from": "the Materials Project"}], "energy_above_that_mixture_meV_per_atom": -36}, "notes_on_the_results": {"notes": ["The formation energy is relative to hcp Ho (with weak ferromagnetic 5d moments in r²SCAN; another order or stacking of that metal may lie slightly lower), fcc Rh and hcp Cd.", "The relaxed crystal is itself among the listed phases, one from the Materials Project, and the Materials Project or the COD lists a sample in its space group.", "Formation energies here have false steps from one lanthanide to the next. The energy above the hull mostly cancels these steps. These calculations overstate the lanthanides' contraction.", "No lower state came from starting with parallel or opposed spins. The first, coarse run had moments, which died in the relaxation.", "In r²SCAN the crystal came out without moments, but a metal with much Ho can have a lower state with weak 5d moments, as the element has. Its formation energy, and any height above the hull, would then be slightly too high."]}, "run_times": {"relaxation_and_ground_state": ["The learned potential PET-OMat, first guess at the structure, which DFT may not use (24 atoms): 8 s on 4 vCPUs (Intel Xeon).", "Our DFT code, r²SCAN single point, 2 runs (24 atoms): 24 s (4×4×4 k-mesh, light settings) and 90 s (16 k-points, spin-polarised) on 4 vCPUs (AMD EPYC).", "Our DFT code, r²SCAN single point, 20 runs: from 18 s to 2.3 min (both of those: 24 atoms, 4×4×4 k-mesh, spin-polarised, light settings) on 16 vCPUs, summing to 16 min.", "Our DFT code, r²SCAN relaxation, 2 runs (24 atoms, 4×4×4 k-mesh, spin-polarised, 4 steps): 64 to 94 s each on 16 vCPUs (AMD EPYC).", "Our DFT code, r²SCAN single point with band energies (24 atoms, 4×4×4 k-mesh, bands at 32 k-points): 29 s on 16 vCPUs (AMD EPYC).", "Together these used 5.1 vCPU-hours."]}}